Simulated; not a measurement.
{"formula": "MgF2", "space_group": "Pa-3", "property": "large polarons", "method": {"name": "r²SCAN, by Fröhlich's model and Feynman's solution of it, from the band masses, the Born charges and the vibrations at Γ", "program": "dft", "known_error": "In our tests on six simple semiconductors and halides, the electrons' coupling lay within 20% of the value that follows from measurements in five (listed by Devreese, arXiv:cond-mat/0004497) and was half of it in CuCl (whose measured phonon we took from memory), and holes, edges of d or f bands and compounds of Pb, Bi or Po weren't tested."}, "notes": ["Masses are in electron masses, at the polar phonons' energy from each band edge, and α is the Fröhlich coupling. The model leaves out short-range forces, which can trap a carrier whatever its α.", "The remaining notes are on the crystal's structure and ground state.", "A real form can lie above another if it is made at high pressure or temperature. DFT can also misrank two forms, as r²SCAN puts rutile above anatase, and hcp Co above bcc.", "The gap of a halide in r²SCAN is typically 25 to 35% too narrow, by our tests."], "caution": "Some of these results are doubtful; see the notes after them.", "values": {"electron_frohlich_coupling": 4.24, "electron_polaron_binding_meV": 264, "electron_polaron_mass_m_e": 1.4, "hole_frohlich_coupling": 13.6, "hole_polaron_binding_meV": null, "hole_polaron_mass_m_e": null, "mean_longitudinal_polar_phonon_meV": 58}, "structure": {"cell": {"a": 4.936}, "sites": [["Mg", "4a", 0, 0, 0], ["F", "8c", 0.341, 0.341, 0.341]], "relaxed_in": "r²SCAN", "starting_structure": "a calculated one from the Materials Project"}, "ground_state": {"method": "r²SCAN", "program": "dft", "energy_above_hull_meV_per_atom": 57, "magnetic_order": "none"}, "notes_on_the_results": {"notes": ["ε∞ is 2.05 and ε₀ is 8.83, and 1/ε∞ − 1/ε₀, as a mean over directions, is 0.376. The longitudinal polar modes that screen most lie between 20 and 75 meV. One mean stands for them only roughly.", "Electrons, at Γ: the conductivity mass is 0.51, and α uses ⟨√m⟩² = 0.51. Summed over the polar modes, α is 4.24, and with a mean phonon of 58 meV the length √(ħ/2mω) is 11.3 Å. The polaron is bound by 264 meV, and its mass is 1.4.", "Holes, at Γ: the conductivity mass is 6.1, and α uses ⟨√m⟩² = 5.3, over 3 bands. Summed over the polar modes, α is 13.65, and with a mean phonon of 58 meV the length √(ħ/2mω) is 3.5 Å. The polaron is bound by 1320 meV, and its mass is 3600. The bands' mixing, which is left out, would make the polaron heavier. By direction and band, the masses run from about 1.8 to 19 or more, so one mass stands for them only roughly. The polaron's binding and mass count as no value, since so strongly coupled a carrier may well trap itself and hop, which a large polaron's model doesn't describe.", "The remaining notes are on the crystal's structure and ground state.", "The crystal lies 57 meV per atom above another structure of this formula, one from the Materials Project in space group P4_2/mnm."]}, "run_times": {"this_property": ["r²SCAN DFPT Γ-point phonons, permittivity and Born charges with their ground state (12 atoms, 5×5×5 k-mesh, further k-points of its own for the field's response): 14 s on 16 vCPUs (AMD EPYC).", "r²SCAN single point with band energies (12 atoms, 5×5×5 k-mesh, bands at 56 k-points): 8 s on 4 vCPUs (AMD EPYC).", "Together these used 4.3 vCPU-minutes."]}}